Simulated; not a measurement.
{"formula": "ZnInGaSe3S", "space_group": "P1", "property": "lattice thermal conductivity", "of": {"temperature_K": 600}, "method": {"name": "the phonons' Boltzmann equation with three-phonon, four-phonon and isotope scattering, and wave-like tunnelling between branches, on forces from r²SCAN+rVV10", "program": "The DFT code, phono3py 4.13 and FourPhonon 1.3, with our own scripts for the force constants", "known_error": "In our test of r²SCAN near 300 K on 44 crystals that are bonded in three dimensions, it lay typically 13% above single crystals' measured values and 50% above polycrystals', and one in ten was off by a factor of 2."}, "notes": ["In and Ga are ordered here on sites with like surroundings, over which a real sample may mix them at random. The conductivity is the ordered model's. Scattering by disorder is left out, so the disordered alloy's may be several times lower, above all where it mixes unlike masses.", "The conductivity is a mean over directions, for the perfect lattice as it is at 0 K, whether or not that survives to this temperature.", "The force constants were fitted to the forces in 296 randomly displaced supercells, with Born charges found by perturbation theory with r²SCAN.", "The strongest bonds set the cubic forces' share, which says little of a loosely held atom.", "The carriers' medians are weighted by the heat that each mode carries, and that of the free path needn't be the product of the other two. These medians follow whichever modes still carry the heat, so more scattering can raise them.", "Branches are counted from the lowest at each wavevector.", "The phonons' mesh has 1,859 wavevectors, and a listed mode's share of the heat is that of all its equivalent wavevectors together. The modes nearest Γ also stand for the longer waves that the mesh misses, so their shares, and those of the lowest frequencies, depend on the mesh. The four-phonon rates are sampled at random, so the lifetime and share of a mode that is scattered mostly that way can be far off.", "Tunnelling between branches is in the conductivity, and is left out of the shares of the heat and of the medians.", "An element's sites are numbered in the order in which the structure lists them.", "Wavevectors q are in the reciprocal axes of the conventional cell.", "The remaining notes are on the crystal's structure and ground state.", "The gap in r²SCAN+rVV10 is typically 20 to 30% too narrow, by our tests."], "values": {"conductivity_W_per_m_K": 3.1, "conductivity_by_axis_W_per_m_K": {"a": 2.7, "b": 2.8, "c": 3.6}, "principal_conductivities_W_per_m_K": [2.7, 2.8, 3.9], "isotopically_pure_conductivity_W_per_m_K": 3.1, "conductivity_in_100_nm_grains_W_per_m_K": 2.0, "conductivity_by_axis_within_one_100_nm_grain_W_per_m_K": {"a": 1.7, "b": 1.8, "c": 2.3}, "frequency_below_which_heat_is_carried_in_100_nm_grains_cm-1": {"50%": 43, "90%": 75}, "percent_of_heat_by_the_lowest_three_branches_in_100_nm_grains": 86, "lattice_thermal_diffusivity_mm2_per_s": 1.9, "isochoric_heat_capacity_MJ_per_m3_K": 1.65, "heat_carriers": {"median_free_path_nm": 47, "median_speed_km_per_s": 2.1, "median_lifetime_ps": 19, "percent_of_heat_capacity_that_carries_half_the_heat": 0.91}, "frequency_below_which_heat_is_carried_cm-1": {"50%": 36, "90%": 64}, "percent_of_heat_by_frequency_cm-1": {"0 to 10": 6, "10 to 20": 17, "20 to 30": 17, "30 to 40": 18, "40 to 50": 18, "50 to 60": 11, "60 to 70": 5, "70 to 80": 3, "80 to 90": 2, "over 90": 3}, "percent_of_heat_by_branch": {"1": 36, "2": 29, "3": 26, "4": 2, "5": 2, "6": 1, "7 to 21": 4}, "modes_that_carry_the_most_heat": [{"branch": 1, "at": "q = (0, 1/13, 0)", "equivalent_wavevectors": 2, "frequency_cm-1": 10, "speed_km_per_s": 2.8, "lifetime_ps": 160, "percent_of_heat": 1.9}, {"branch": 3, "at": "q = (1/13, 0, 0)", "equivalent_wavevectors": 2, "frequency_cm-1": 19, "speed_km_per_s": 3.7, "lifetime_ps": 77, "percent_of_heat": 1.6}, {"branch": 1, "at": "q = (1/13, 0, 0)", "equivalent_wavevectors": 2, "frequency_cm-1": 9, "speed_km_per_s": 2.7, "lifetime_ps": 140, "percent_of_heat": 1.6}, {"branch": 3, "at": "q = (0, 1/13, 0)", "equivalent_wavevectors": 2, "frequency_cm-1": 19, "speed_km_per_s": 3.8, "lifetime_ps": 68, "percent_of_heat": 1.5}, {"branch": 3, "at": "q = (0, 0, 1/11)", "equivalent_wavevectors": 2, "frequency_cm-1": 20, "speed_km_per_s": 3.5, "lifetime_ps": 71, "percent_of_heat": 1.3}, {"branch": 1, "at": "q = (0, 1/13, 1/11)", "equivalent_wavevectors": 2, "frequency_cm-1": 9, "speed_km_per_s": 1.9, "lifetime_ps": 200, "percent_of_heat": 1.1}, {"branch": 3, "at": "q = (1/13, 0, 1/11)", "equivalent_wavevectors": 2, "frequency_cm-1": 23, "speed_km_per_s": 4.0, "lifetime_ps": 41, "percent_of_heat": 1.1}, {"branch": 3, "at": "q = (0, 1/13, 1/11)", "equivalent_wavevectors": 2, "frequency_cm-1": 23, "speed_km_per_s": 4.1, "lifetime_ps": 38, "percent_of_heat": 1.0}], "heat_capacity_weighted_anharmonic_linewidth_percent_of_frequency": 2.6, "cubic_forces_at_classical_thermal_displacements_percent_of_harmonic": 27, "four_phonon_percent_of_heat_carrying_phonons_scattering": 16, "tunnelling_percent_of_conductivity": 3}, "structure": {"cell": {"a": 5.647, "b": 5.648, "c": 6.715, "alpha": 65.14, "beta": 65.15, "gamma": 89.31}, "sites": [["Zn", "1a", 0, 0, 0], ["In", "1a", 0.5076, 0.4884, 0.004], ["Ga", "1a", 0.7571, 0.2443, 0.5103], ["Se", "1a", 0.1151, 0.0817, 0.2824], ["Se", "1a", 0.3762, 0.8862, 0.725], ["Se", "1a", 0.6166, 0.6255, 0.2828], ["S", "1a", 0.8935, 0.3619, 0.739]], "relaxed_in": "r²SCAN+rVV10", "starting_structure": "a calculated one from the Open Quantum Materials Database"}, "ground_state": {"method": "r²SCAN+rVV10", "program": "dft", "energy_above_hull_meV_per_atom": 12, "magnetic_order": "none"}, "notes_on_the_results": {"notes": ["The direction of the lowest principal value lies 6° from a.", "The conductivity would be 21% higher without four-phonon scattering, and 1% lower in the relaxation-time approximation.", "Our own correction for the longest sound waves, which phono3py's mesh samples poorly, gives 11% of the conductivity.", "The grains' walls are taken to scatter every phonon. The conductivity in grains includes 0.10 W/(m K) of tunnelling, which was calculated again with the walls' scattering added to the modes' widths. The values by axis within one grain include tunnelling.", "Tunnelling isn't calculated again for the mean values without four-phonon scattering and with one isotope of each element, but is held at 0.10 W/(m K).", "By the fitted force constants, the lowest optical mode at Γ is 74 cm⁻¹, with 53% of its kinetic energy on Se (24% on Se3 and 23% on Se1), 26% on In and 12% on Zn; and the lowest mode of the waves that double the cell, at q = (1/2, 1/2, 1/2), is 41 cm⁻¹, with 45% of its kinetic energy on Se (18% on Se3 and 18% on Se1), 25% on In, 16% on Ga and 12% on Zn. A mode can be low because its atoms are heavy, so these shares needn't show which atom is held most loosely.", "A separate calculation of its harmonic spectrum, by frozen waves, found no imaginary mode at its own wavevectors."]}, "run_times": {"this_property": ["Drawing of randomly displaced supercells: 2 s on 4 vCPUs (AMD EPYC).", "r²SCAN+rVV10 single point, 204 runs: from 6 s (21 atoms, 18 k-points) to 21 s (35 atoms, 12 k-points) on 16 vCPUs (AMD EPYC), summing to 37 min.", "r²SCAN+rVV10 single point, 96 runs: from 16 s (21 atoms, 12 k-points) to 32 s (28 atoms, 9 k-points) on 4 vCPUs (AMD EPYC), summing to 35 min.", "r²SCAN DFPT permittivity and Born charges with their ground state (7 atoms, 100 k-points, further k-points of its own for the field's response): 54 s on 16 vCPUs (AMD EPYC).", "phono3py and FourPhonon, phonon Boltzmann transport with three-phonon scattering and randomly sampled four-phonon processes, after a fit of force constants to given forces (7 atoms, 1,859 three-phonon q-points): 16 min on 16 vCPUs (AMD EPYC).", "Together these used 16 vCPU-hours."]}}